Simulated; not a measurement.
{"formula": "VNi2Ir2", "space_group": "C2/m", "property": "relaxed structure and formation energy", "method": {"name": "r²SCAN", "program": "dft", "known_error": "On magnetic metals in our tests, it missed measured formation enthalpies by 0.08 eV per atom and volumes by 2% on average. Its competing phases and elements may have used any of our builds. Put on one zero, their energies agreed within 0.13 meV per atom in nine of ten, but about one magnetic run in fifty ended in another state."}, "notes": ["A learned potential took the relaxation's first steps, and DFT finished it. No distortion of lower symmetry was looked for, except any that an order of spins or orbitals brings, so the crystal may be unstable against one.", "The values with spin–orbit coupling rest on a further run, with no atom moved and the spins started along c. All the others leave it out.", "The hull is built from a list of measured and predicted phases of these elements, in the same method. Most of those were relaxed by a learned potential and then loosely by DFT, which in a few left the potential's cell as it was.", "In our tests the cohesive energies of 22 transition metals missed by 0.4 eV per atom on average, and a compound carries its elements' errors in proportion.", "The states at the Fermi level are averaged over about 0.1 eV.", "The formation energy is relative to bcc V, ferromagnetic fcc Ni and fcc Ir.", "Our list of phases has no other structure of this formula, so none was compared."], "caution": "Some of these results are doubtful; see the notes after them.", "structure": {"cell": {"a": 8.147, "b": 3.688, "c": 5.74, "beta": 133.55}, "sites": [["V", "2a", 0, 0, 0], ["Ni", "4i", 0.1982, 0, 0.591], ["Ir", "4i", 0.4047, 0, 0.2046]], "relaxed_in": "r²SCAN", "before_relaxation": {"source": "a calculated one from the Alexandria database", "space_group": "C2/m", "cell": {"a": 8.249, "b": 3.725, "c": 5.815, "beta": 134.05}, "sites": [["V", "2a", 0, 0, 0], ["Ni", "4i", 0.1989, 0, 0.5933], ["Ir", "4i", 0.4044, 0, 0.2039]]}}, "values": {"formation_energy_eV_per_atom": -0.257, "energy_above_hull_meV_per_atom": 98, "cohesive_energy_eV_per_atom": 5.9, "band_gap_eV": 0.0, "states_at_fermi_level_per_eV_per_atom": 1.27, "unenhanced_sommerfeld_coefficient_mJ_per_K2_per_mol_of_atoms": 3.0, "density_g_per_cm3": 14.69, "volume_Å3_per_atom": 12.5, "magnetic_order": "ferromagnetic", "kind_of_order_is_decided_in_this_method": false, "net_moment_μB_per_formula_unit": 0.68, "formation_energy_with_spin_orbit_eV_per_atom": -0.265, "band_gap_with_spin_orbit_eV": 0.0, "states_at_fermi_level_with_spin_orbit_per_eV_per_atom": 1.18, "dimensions_of_bonding": 3, "is_polar": false, "nearest_neighbours_Å": {"Ni–Ni": 2.53, "V–Ni": 2.56, "Ni–Ir": 2.57}, "neighbours": {"V": "6 Ni (2 at 2.56 and 4 at 2.65 Å) and 6 Ir (4 at 2.58 and 2 at 2.63 Å) [cuboctahedron]", "Ni": "3 Ni (2 at 2.53 and 1 at 2.62 Å), 3 V (1 at 2.56 and 2 at 2.65 Å) and 6 Ir at 2.57 to 2.66 Å [cuboctahedron]", "Ir": "6 Ni at 2.57 to 2.66 Å, 3 V (2 at 2.58 and 1 at 2.63 Å) and 3 Ir (1 at 2.58 and 2 at 2.67 Å) [cuboctahedron]"}, "shortest_distances_of_other_pairs_Å": {"V–V": 3.69}, "lowest_mixture_of_other_formulas": [{"formula": "VIr3", "space_group": "P6_3/mmc", "share_of_atoms": 0.533, "formation_energy_eV_per_atom": -0.554, "structure_is_from": "the Materials Project"}, {"formula": "VNi3", "space_group": "I4/mmm", "share_of_atoms": 0.267, "formation_energy_eV_per_atom": -0.223, "structure_is_from": "the Materials Project"}, {"formula": "Ni", "share_of_atoms": 0.2}], "energy_above_that_mixture_meV_per_atom": 98}, "notes_on_the_results": {"notes": ["The VIr₃ in the mixture lies 19 meV per atom below a measured form, which is in space group Pm-3m (COD 1538096).", "The magnetic order is undecided, since the lowest states are too close to rank with confidence. DFT often gives a metal weak moments that the real one lacks, so this one's may not be real.", "Spin–orbit coupling takes its largest spin moment from 0.33 to 0.19 μB."]}, "run_times": {"relaxation_and_ground_state": ["The learned potential PET-OMat, first guess at the structure, which DFT may not use (5 atoms): 9 s on 4 vCPUs (Intel Xeon).", "r²SCAN single point, 7 runs (5 atoms): from 9 s (500 k-points, light settings) to 30 s (1,440 k-points) on 4 vCPUs, summing to 2.0 min.", "r²SCAN single point, 7 runs (spin-polarised): from 6 s (10 atoms, 250 k-points, light settings) to 23 s (10 atoms, 288 k-points, light settings) on 16 vCPUs, summing to 91 s.", "r²SCAN relaxation, 3 runs (5 atoms): from 10 s (640 k-points, spin-polarised, 6 steps) to 23 s (1,440 k-points, 5 steps) on 16 vCPUs, summing to 50 s.", "r²SCAN single point, 4 runs (10 atoms, 288 k-points, spin-polarised, light settings): 38 to 65 s each on 16 vCPUs, summing to 3.7 min.", "r²SCAN single point with band energies (5 atoms, 1,440 k-points, bands at 933 k-points, spin-polarised): 19 s on 16 vCPUs (AMD EPYC).", "r²SCAN single point with density of states (5 atoms, 300 k-points, 2,400-point k-mesh for the density of states, spin-polarised): 10 s on 16 vCPUs (AMD EPYC).", "r²SCAN+SOC single point with density of states (5 atoms, 300 k-points, 2,400-point k-mesh for the density of states): 59 s on 16 vCPUs (Intel Xeon).", "Together these used 2.1 vCPU-hours."]}}